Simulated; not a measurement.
{"formula": "Cu6Zn3As4S12", "space_group": "R3", "property": "point defect", "of": {"defect": "N on S's site", "site": ["S", "9b", 0.1052, 0.3551, 0.7393]}, "method": {"name": "r²SCAN supercell at one k-point, searched from several starting structures in PBEsol, corrected for its size, and set against HSE06's band edges", "program": "VASP 6.6.1, with our DFT code for the band edges and the permittivity, and pydefect 0.10.1 for the correction", "known_error": "Twenty-four acceptors' levels were 0.26 eV from measured ones on average, and mostly too deep; formation energies were 0.5 eV off for Schottky and Frenkel pairs, nearly all in halides, and a like calculation of neutral oxygen vacancies was 0.8 eV off."}, "notes": ["N₂ is taken as no richer than at 1000 K and 1 bar, and all else is at 0 K.", "Only the nearest neighbours are listed, so longer bonds may be left out.", "The remaining notes are on the crystal's structure and ground state.", "r²SCAN puts Cu's and Ag's filled d levels too high, so such a compound's gap is typically 0.6 to 1.1 eV too narrow, and can close."], "caution": "Some of these results are doubtful; see the notes after them.", "values": {"host_band_gap_eV": 1.64, "stable_charges": [0, -1], "transition_levels": [{"charges": "0/-1", "above_valence_band_eV": 0.07, "below_conduction_band_eV": 1.57, "kind": "shallow acceptor"}], "formation_energy_with_fermi_level_at_valence_band_top_eV": {"0": 2.92, "-1": 2.99}, "formation_energy_with_fermi_level_in_mid_gap_eV": 2.17, "growth_for_these_energies": {"favours_the_defect": "most", "chemical_potentials_from_elements_at_0_K_eV": {"N": -1.03, "S": -0.34}, "in_equilibrium_with": ["the phases into which the crystal would decompose, in its place", "elemental As", "N₂ gas at 1000 K and 1 bar", "solid As₄S₄ from the Materials Project"]}}, "structure": {"cell": {"a": 13.43, "c": 9.141}, "sites": [["Cu", "9b", 0.037, 0.592, 0], ["Cu", "9b", 0.0526, 0.1674, 0.6776], ["Zn", "9b", 0.1067, 0.3584, 0.9963], ["As", "3a", 0, 0, 0.3121], ["As", "9b", 0.1629, 0.1168, 0.9969], ["S", "9b", 0.0311, 0.5977, 0.7501], ["S", "9b", 0.0453, 0.1694, 0.4274], ["S", "9b", 0.1052, 0.3551, 0.7393], ["S", "9b", 0.1921, 0.1317, 0.7541]], "relaxed_in": "r²SCAN", "starting_structure": "a calculated one from the Materials Cloud three-dimensional crystals database, as copied in the data set Massive Atomic Diversity"}, "ground_state": {"method": "r²SCAN", "program": "our DFT code", "energy_above_hull_meV_per_atom": 32, "magnetic_order": "none"}, "notes_on_the_results": {"notes": ["Charges from +1 to −1 were calculated, in a supercell of 50 atoms whose images lie 9.9 Å apart. There, at one mean-value k-point, away from Γ, VASP relaxed twelve defect structures with PBEsol, and then, with r²SCAN, the best at each charge that the defect held. A relaxation stops, often at its first step in the second functional, once it is predicted to gain under 4 meV more in the first or 8 meV in the second, and that gain is counted. One that runs out of steps may have up to 50 meV left. The size correction (after Kumagai and Oba) uses a static permittivity of 12.1 to 12.3 by axis. Of three sites it is on the one that is lowest at a charge of −1, by 0.19 and 0.20 eV in PBEsol. Its other charges were started only there, and on another site its levels may differ. Of the four sites that S has, only three were calculated.", "Aligned by the mean electrostatic potential, HSE06's valence-band top lies 0.55 eV below r²SCAN's, and its conduction-band bottom 0.16 eV above r²SCAN's, whose gap is 0.93 eV with the supercell's settings. Unless it is said below, a deep level stays put while those edges move, so its depth changes by that edge's shift.", "The level (0/−1) is shallow: no deeper state of its hole was found by a search that began in PBEsol, and a hydrogen-like model with a calculated band mass of 0.76 free-electron masses binds it by roughly 0.069 eV.", "At a charge of −1, it has 1 As at 1.86 Å, 2 Zn at 2.00 to 2.03 Å and 1 Cu at 2.03 Å, where S had 1 Cu at 2.32 Å, 2 Zn at 2.36 Å and 1 As at 2.36 Å.", "These energies put the crystal 32 meV per atom above its competing phases of other formulas, so it is taken as level with them, which narrows the chemical potentials' range or fixes them.", "With the Fermi level at the valence-band top, the formation energy is 4.42 eV at a charge of +1. By these runs that charge is never stable, and in a larger cell the defect may not keep it."]}, "run_times": {"this_property": ["Our DFT code, r²SCAN single point (25 atoms, 3×3×3 k-mesh): 21 s on 4 vCPUs (AMD EPYC).", "Our DFT code, HSE06 single point with band energies (25 atoms, 28 k-points, bands at 2 k-points): 4.5 min on 16 vCPUs (AMD EPYC).", "Our DFT code, r²SCAN single point with band energies (25 atoms, 54 k-points, bands at 4 k-points): 17 s on 16 vCPUs (AMD EPYC).", "Our DFT code, r²SCAN DFPT Γ-point phonons, permittivity and Born charges with their ground state (25 atoms, 4×4×4 k-mesh, further k-points of its own for the field's response): 6.5 min on 16 vCPUs (AMD EPYC).", "pydefect, finite-size charge corrections, 11 runs: 2 to 3 s each on 4 vCPUs (AMD EPYC), summing to 26 s.", "Its runs, timed or not, include those on the perfect crystal, and any on an element, but not those behind its hull of competing phases."]}}